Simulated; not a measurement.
{"formula": "C2H6SeSCl2", "space_group": "P2_1", "property": "dielectric response", "method": {"name": "r²SCAN perturbation theory for the field, and r²SCAN+rVV10 finite displacements for the vibrations, at 0 K", "program": "dft"}, "notes": ["Harmonic stretches of bonds to H lie several per cent above the real ones.", "Any group that turns in the real crystal, and would add to the static permittivity, is held here in one orientation.", "The indices and the reflectance, at normal incidence, hold well below the gap and above the vibrations, and the polarisability is by Clausius and Mossotti's relation. A single permittivity is a mean over directions, and the single index and the reflectance follow from the mean electronic permittivity. The principal indices are listed lowest first, and the birefringence is their spread.", "Tensors have x along a and y in the plane of a and b, and a Born tensor is that of the atom at its site's listed position, with a row for each direction of the field. An element's sites are numbered in the structure's order.", "The listed frequencies are harmonic, at Γ and transverse, with each degenerate set given once. Stability away from Γ wasn't calculated.", "The static permittivity is for a cell that keeps its shape, so it leaves out any part from a piezoelectric strain.", "The remaining notes are on the crystal's structure and ground state.", "In a crystal of molecules, the gap in r²SCAN+rVV10 was typically 35 to 45% narrower than by G₀W₀ in our tests."], "values": {"static_permittivity": 7.05, "electronic_permittivity": 3.5, "ionic_permittivity": 3.55, "refractive_index": 1.87, "principal_refractive_indices": [1.722, 1.872, 2.006], "birefringence": 0.284, "reflectance_below_the_gap": 0.092, "electronic_polarisability_Å3_per_formula_unit": 18.0, "static_permittivity_tensor": [[5.69, 0, -2.16], [0, 6.32, 0], [-2.16, 0, 9.15]], "electronic_permittivity_tensor": [[3.37, 0, -0.52], [0, 3.51, 0], [-0.52, 0, 3.62]], "born_charges_e": [{"site": "C1", "mean": -0.24, "tensor": [[-0.03, -0.4, 0.15], [-0.21, -0.39, 0.1], [0.01, 0.13, -0.29]]}, {"site": "C2", "mean": -0.26, "tensor": [[-0.46, 0.09, 0.07], [0.25, -0.23, 0.02], [0.19, 0.02, -0.08]]}, {"site": "H1", "mean": 0.13, "tensor": [[0.2, 0.13, 0.04], [-0.02, 0.13, -0.16], [-0.15, -0.11, 0.07]]}, {"site": "H2", "mean": 0.11, "tensor": [[0.06, 0.11, -0.01], [0.02, 0.12, -0.05], [-0.04, -0.11, 0.14]]}, {"site": "H3", "mean": 0.1, "tensor": [[0.11, 0.06, 0.08], [0.06, 0.17, 0.01], [0.01, 0.01, 0.03]]}, {"site": "H4", "mean": 0.12, "tensor": [[0.18, -0.08, -0.01], [-0.09, 0.09, -0.04], [-0.01, 0.07, 0.09]]}, {"site": "H5", "mean": 0.18, "tensor": [[-0.01, 0.21, 0.01], [-0.03, 0.27, 0.03], [0.06, 0.07, 0.27]]}, {"site": "H6", "mean": 0.16, "tensor": [[0.15, 0.01, -0.02], [0.03, 0.17, -0.07], [0.12, -0.11, 0.17]]}, {"site": "Se", "mean": 1.92, "tensor": [[1.08, -0.57, -1.47], [-0.6, 1.74, -1.45], [-1.33, -0.83, 2.93]]}, {"site": "S", "mean": 0.39, "tensor": [[0.5, 0.12, -0.04], [0.07, 0.18, 0.17], [-0.01, 0.03, 0.49]]}, {"site": "Cl1", "mean": -1.17, "tensor": [[-0.66, -0.12, 0.62], [-0.23, -0.81, 0.94], [0.61, 0.55, -2.03]]}, {"site": "Cl2", "mean": -1.45, "tensor": [[-1.12, -0.73, 0.58], [-0.59, -1.45, 0.62], [0.53, 0.7, -1.78]]}], "infrared_active_frequencies_cm-1": [43, 47, 54, 57, 71, 77, 81, 99, 105, 114, 116, 126, 134, 156, 160, 173, 175, 178, 199, 214, 218, 232, 235, 237, 238, 253, 255, 275, 283, 300, 302, 336, 340, 681, 681, 725, 726, 926, 929, 960, 961, 990, 994, 1056, 1057, 1313, 1316, 1339, 1341, 1409, 1410, 1421, 1426, 1426, 1434, 1439, 1441, 3025, 3026, 3030, 3031, 3131, 3132, 3135, 3136, 3157, 3157, 3165, 3165], "permittivity_that_each_adds": [0.03, 0.51, 0.41, 0.0, 0.05, 0.01, 0.32, 0.08, 0.04, 0.07, 0.2, 0.18, 0.09, 0.07, 0.11, 0.07, 0.18, 0.05, 0.74, 0.01, 0.06, 0.0, 0.0, 0.0, 0.0, 0.01, 0.01, 0.13, 0.03, 0.01, 0.01, 0.0, 0.0, 0.0, 0.0, 0.0, 0.0, 0.0, 0.0, 0.0, 0.0, 0.01, 0.0, 0.0, 0.01, 0.0, 0.0, 0.0, 0.0, 0.0, 0.0, 0.0, 0.0, 0.0, 0.01, 0.0, 0.0, 0.0, 0.0, 0.0, 0.0, 0.0, 0.0, 0.0, 0.0, 0.0, 0.0, 0.0, 0.0], "other_optical_frequencies_cm-1": [], "highest_polar_longitudinal_frequency_cm-1": 3165}, "structure": {"cell": {"a": 6.348, "b": 6.729, "c": 7.856, "beta": 98.71}, "sites": [["C", "2a", 0.1358, 0, 0.3048], ["C", "2a", 0.1945, 0.7226, 0.8683], ["H", "2a", 0.0743, 0.8355, 0.8805], ["H", "2a", 0.1084, 0.8929, 0.2], ["H", "2a", 0.2039, 0.9293, 0.4251], ["H", "2a", 0.203, 0.6116, 0.9702], ["H", "2a", 0.2373, 0.1225, 0.2757], ["H", "2a", 0.3485, 0.7919, 0.8643], ["Se", "2a", 0.3326, 0.3467, 0.6511], ["S", "2a", 0.1122, 0.6097, 0.6631], ["Cl", "2a", 0.2687, 0.226, 0.9187], ["Cl", "2a", 0.3868, 0.4828, 0.3614]], "relaxed_in": "r²SCAN+rVV10", "starting_structure": "a measured one from the Crystallography Open Database"}, "ground_state": {"method": "r²SCAN+rVV10", "program": "dft", "energy_above_hull_meV_per_atom": 43, "magnetic_order": "none"}, "notes_on_the_results": {"notes": ["Of the 3.55 that the ions add to the mean permittivity, 0.74 comes from the vibration at 199 cm⁻¹ (kinetic energy 61% Cl and 26% Se), 0.51 from that at 47 cm⁻¹ (52% Cl, 17% C and 16% Se) and 0.41 from that at 54 cm⁻¹ (58% Cl, 15% S and 15% Se). The polar vibrations' mean frequency, weighted by what each adds and taken over inverse squares, is 83 cm⁻¹.", "The lowest optical vibration's kinetic energy is 55% Cl, 18% C and 10% S, and the highest one's 90% H."], "on_the_method": {"known_error": "In our tests against measurements, in r²SCAN, electronic permittivities of main-group and closed-shell compounds were typically 4% too high (65 crystals), and static ones under 20 were 4% off (85, mostly measured at room temperature), but no tested crystal was molecular or hydrogen-bonded."}}, "run_times": {"this_property": ["r²SCAN+rVV10 finite-difference Γ-point phonons with their ground state (24 atoms, 36 k-points): 5.0 min on 16 vCPUs (Intel Xeon).", "r²SCAN DFPT permittivity and Born charges with their ground state (24 atoms, 36 k-points, further k-points of its own for the field's response): 24 s on 16 vCPUs (Intel Xeon).", "Together these used 86 vCPU-minutes."]}}